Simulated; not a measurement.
{"formula": "AsPO4", "space_group": "Pnma", "property": "Seebeck coefficient against doping and temperature", "of": {"carriers": "electrons"}, "method": {"name": "Boltzmann equation at a constant relaxation time, on r²SCAN's bands with spin–orbit coupling and without rVV10", "program": "Our DFT code and BoltzTraP2 26.3.1", "known_error": "In our only tests with gaps over 1 eV in r²SCAN, on three oxides and TiCoSb, whose gaps reach 2.2 eV, it fell short of all 14 measured coefficients, typically by a third. Our checks add no k-points between the lines that a note describes, so a value can occasionally be off by several times what they show, above all where many bands cross near an edge, as in a supercell."}, "notes": ["Each mass is that of one parabolic band with as many electrons and the same conductivity or Seebeck coefficient.", "The values without an axis are for grains of all orientations side by side.", "While one sign of carrier conducts, the coefficient depends on how the relaxation time changes with energy, and not on its length. The second set of values has scattering in proportion to the density of states, which in doped crystals missed measurements by more, nearly always falling short, and sometimes had the wrong sign.", "The highest power factor is sought among the dopings of 10¹⁷ to 10²¹ per cm³ that give the coefficient the carriers' own sign, and leave the Fermi level within 0.5 eV of the gap.", "Doping only moves the Fermi level in the static crystal's bands, which is crude at 10²¹ per cm³. Phonon drag and polarons are left out, and whether the crystal can be so doped or so heated isn't calculated.", "The remaining notes are on the crystal's structure and ground state.", "The gap in r²SCAN+rVV10 is typically 20 to 30% too narrow, by our tests."], "structure": {"cell": {"a": 8.301, "b": 5.04, "c": 7.108}, "sites": [["As", "4c", 0.2494, 0.25, 0.1998], ["P", "4c", 0.0782, 0.25, 0.819], ["O", "4c", 0.2333, 0.25, 0.9457], ["O", "4c", 0.4208, 0.25, 0.5827], ["O", "8d", 0.0971, 0.0043, 0.6863]], "relaxed_in": "r²SCAN+rVV10", "starting_structure": "a measured one from the Crystallography Open Database"}, "values": {"net_doping_per_cm3": [1e+18, 1e+19, 1e+20, 1e+21], "seebeck_coefficient_microvolt_per_K": {"300 K": [-655, -457, -260, -82], "600 K": [-726, -528, -330, -141], "900 K": [-766, -567, -369, -175]}, "seebeck_coefficient_with_scattering_by_density_of_states_microvolt_per_K": {"300 K": [-635, -437, -242, -58], "600 K": [-694, -496, -298, -100], "900 K": [-727, -529, -330, -132]}, "seebeck_coefficient_by_axis_microvolt_per_K": {"a": {"300 K": [-656, -458, -261, -81], "600 K": [-725, -527, -329, -139], "900 K": [-764, -566, -368, -174]}, "b": {"300 K": [null, null, -262, -83], "600 K": [-728, -529, -332, -142], "900 K": [-766, -567, -369, -174]}, "c": {"300 K": [-640, -442, -247, -85], "600 K": [-728, -529, -333, -152], "900 K": [-773, -575, -377, -185]}}, "conductivity_over_relaxation_time_1e18_per_ohm_m_s": {"300 K": [0.021, 0.21, 2.1, 19], "600 K": [0.019, 0.19, 1.9, 18], "900 K": [0.016, 0.16, 1.6, 15]}, "conductivity_over_relaxation_time_by_axis_1e18_per_ohm_m_s": {"a": {"300 K": [0.033, 0.33, 3.3, 31], "600 K": [0.03, 0.3, 3.0, 27], "900 K": [0.026, 0.26, 2.5, 23]}, "b": {"300 K": [null, null, 2.5, 23], "600 K": [0.023, 0.23, 2.3, 21], "900 K": [0.02, 0.2, 1.9, 18]}, "c": {"300 K": [0.0053, 0.053, 0.51, 4.3], "600 K": [0.0045, 0.045, 0.45, 4.1], "900 K": [0.004, 0.04, 0.39, 3.7]}}, "fermi_level_above_the_conduction_band_bottom_eV": {"300 K": [-0.14, -0.08, -0.01, 0.09], "600 K": [-0.32, -0.2, -0.08, 0.07], "900 K": [-0.53, -0.35, -0.17, 0.03]}, "conductivity_mass_in_electron_masses": {"300 K": [1.3, 1.3, 1.3, 1.5], "600 K": [1.5, 1.5, 1.5, 1.6], "900 K": [1.7, 1.7, 1.7, 1.9]}, "seebeck_mass_in_electron_masses": {"300 K": [3.5, 3.5, 3.4, 2.9], "600 K": [3.0, 3.0, 3.0, 2.8], "900 K": [2.7, 2.7, 2.7, 2.6]}, "highest_power_factor_over_relaxation_time_1e10_W_per_m_K2_s": {"300 K": 18, "600 K": 36, "900 K": 46}, "doping_at_that_power_factor_per_cm3": {"300 K": 3e+20, "600 K": 7e+20, "900 K": 9e+20}, "seebeck_coefficient_at_that_power_factor_microvolt_per_K": {"300 K": -165, "600 K": -168, "900 K": -181}, "gap_of_these_bands_eV": 5.45}, "ground_state": {"method": "r²SCAN+rVV10", "program": "our DFT code", "energy_above_hull_meV_per_atom": 0, "magnetic_order": "none"}, "notes_on_the_results": {"notes": ["The bands have a gap of 5.45 eV, against a gap of 5.46 eV without spin–orbit coupling.", "Within 0.3 eV of their bottom, the conduction bands have minima at a point near k = (0, 0.39, 0.3) (2 valleys), at the zone-boundary point k = (0, 0.5, 0.5) (one valley, 0.02 eV higher) and at the zone-boundary point k = (0.5, 0, 0.5) (one valley, shared by 2 bands, 0.14 eV higher). Here k is in the reciprocal axes of the conventional cell. Valleys with a barrier of under 15 meV between them count as one. Where two bands cross, the interpolation can make the crossing look like a valley.", "The sums count the calculated bands' states within 1.2 eV of the band edges, with BoltzTraP2's limit on the Fermi function's argument (fd._FD_XMAX) set to 60. For the second set, our script finds the mean squared velocity at each energy in bins of 0.005 meV, on up to eight randomly shifted k-meshes.", "BoltzTraP2 interpolated the bands from 504 k-points that symmetry leaves distinct, and misses further points near the edges by about 1 meV. The crystal's lattice planes lie up to 8.3 Å apart, so each k-point near a band edge was put on a line of 12 across the zone, at right angles to those planes. As a check, the sums were repeated with lines of half as many, and with a Fourier series that is smoother from one line to the next, each time with other random shifts. That changes the given tables of Seebeck coefficients and conductivities by 5% or less, with a coefficient's size taken as at least 86 μV/K and at most 500. Any that it changes by over 5%, or doesn't give, is null, as is an axis's coefficient wherever its conductivity is. So is any mass or power factor that rests on one, or itself changes by over 10%, or whose best doping isn't settled.", "The remaining notes are on the crystal's structure and ground state.", "An estimate puts this formula's other structure higher. It rests on a stored DFT result in VASP's r²SCAN+D4, shifted by a fit to the scale of our DFT code's r²SCAN+rVV10. Only the shift depends on a structure that a learned potential relaxed."]}, "run_times": {"this_property": ["Our DFT code, r²SCAN single point (24 atoms, 36 k-points): 13 s on 4 vCPUs (AMD EPYC).", "Our DFT code, r²SCAN single point (24 atoms, 144 k-points): 14 s on 16 vCPUs (AMD EPYC).", "Our DFT code, r²SCAN single point with band energies, 2 runs (24 atoms, 36 k-points): 8 s (bands at 47 k-points) and 19 s (bands at 81 k-points) on 16 vCPUs (AMD EPYC).", "Our DFT code, r²SCAN single point with band energies (24 atoms, 36 k-points, bands at 14 k-points): 14 s on 4 vCPUs (AMD EPYC).", "Our DFT code, r²SCAN+SOC single point with band energies, 5 runs (24 atoms, 36 k-points): from 28 s (bands at 38 k-points) to 3.3 min (bands at 164 k-points) on 16 vCPUs, summing to 8.8 min.", "BoltzTraP2, band interpolation and Boltzmann transport, 3 runs (24 atoms, 20 bands): from 35 s (504 irreducible k-points) to 42 s (295 irreducible k-points) on 4 vCPUs (AMD EPYC), summing to 1.9 min.", "BoltzTraP2, band interpolation and search for valleys (24 atoms, 20 bands, 181 irreducible k-points): 5 s on 4 vCPUs (AMD EPYC).", "Together these used 2.7 vCPU-hours."]}}